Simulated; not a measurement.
{"formula": "Ag2SnCl6", "space_group": "R-3", "property": "relaxed structure and formation energy", "method": {"name": "r²SCAN+rVV10", "program": "dft", "known_error": "On layered crystals in our tests, it missed measured formation enthalpies by 0.08 eV per atom and volumes by 1.9% on average. Its competing phases and elements may have used any of our builds. Put on one zero, their energies agreed within 0.13 meV per atom in nine of ten, but about one magnetic run in fifty ended in another state."}, "notes": ["The values with spin–orbit coupling rest on a further run, with no atom moved. All the others leave it out.", "The hull is built from a list of measured and predicted phases of these elements, in the same method. Most of those were relaxed by a learned potential and then loosely by DFT, which in a few left the potential's cell as it was.", "In our tests the cohesive energies of 22 transition metals missed by 0.4 eV per atom on average, and a compound carries its elements' errors in proportion.", "The formation energy is relative to fcc Ag, grey Sn and Cl₂ molecules.", "r²SCAN+rVV10 puts Cu's and Ag's filled d levels too high, so such a compound's gap is typically 1 to 2 eV too narrow, and can close."], "caution": "Some of these results are doubtful; see the notes after them.", "structure": {"cell": {"a": 6.639, "c": 16.942}, "sites": [["Ag", "6c", 0, 0, 0.3036], ["Sn", "3a", 0, 0, 0], ["Cl", "18f", 0.0326, 0.3176, 0.0835]], "relaxed_in": "r²SCAN+rVV10", "before_relaxation": {"source": "a calculated one, made by putting other elements into a structure from the Materials Project or the Crystallography Open Database and relaxing it with the learned potential PET-OMat", "space_group": "R-3", "cell": {"a": 6.861, "c": 18.675}, "sites": [["Ag", "6c", 0, 0, 0.3334], ["Sn", "3a", 0, 0, 0], ["Cl", "18f", 0.0014, 0.2987, 0.0758]]}}, "values": {"formation_energy_eV_per_atom": -0.995, "energy_above_hull_meV_per_atom": 0, "cohesive_energy_eV_per_atom": 2.96, "band_gap_eV": 2.21, "gap_is_direct": false, "least_direct_gap_eV": 2.28, "density_g_per_cm3": 4.22, "volume_Å3_per_atom": 23.95, "magnetic_order": "none", "formation_energy_with_spin_orbit_eV_per_atom": -0.991, "band_gap_with_spin_orbit_eV": 2.17, "least_direct_gap_with_spin_orbit_eV": 2.23, "dimensions_of_bonding": 2, "is_polar": false, "nearest_neighbours_Å": {"Sn–Cl": 2.46, "Ag–Cl": 2.64}, "neighbours": {"Ag": "6 Cl (3 at 2.64 and 3 at 2.90 Å) [AgCl₆ octahedron, angles 77 to 109°]", "Sn": "6 Cl at 2.46 Å [SnCl₆ octahedron]", "Cl": "1 Sn at 2.46 Å and 2 Ag at 2.64 and 2.90 Å"}, "shortest_distances_of_other_pairs_Å": {"Ag–Sn": 3.87, "Ag–Ag": 3.96}, "lowest_mixture_of_other_formulas": [{"formula": "SnCl4", "space_group": "P2_1/c", "share_of_atoms": 0.556, "formation_energy_eV_per_atom": -1.183, "structure_is_from": "the Materials Project"}, {"formula": "AgCl", "space_group": "Fm-3m", "share_of_atoms": 0.444, "formation_energy_eV_per_atom": -0.673, "structure_is_from": "the Materials Project"}], "energy_above_that_mixture_meV_per_atom": -38}, "notes_on_the_results": {"notes": ["DFT reaches this structure both by itself and after a learned potential has taken the relaxation's first steps. No distortion of lower symmetry was looked for, except any that an order of spins or orbitals brings, so the crystal may be unstable against one.", "The crystal's relaxation moved far from the starting structure.", "Through its 6 Cl, Ag shares edges with 3 Ag and 3 Sn. Through its 6 Cl, Sn shares edges with 6 Ag.", "The strongest bonds, judged by their lengths, form layers, and the shortest contact between those is Cl–Cl at 3.56 Å.", "Another structure of this formula, one from OQMD in space group Pnnm, lies 11 meV per atom above the crystal.", "No moments survive from a start with parallel spins.", "The band gap is indirect, from the zone-boundary point k = (0, 0, 1.5) to Γ. The least direct gap lies at Γ. Here k is in the reciprocal axes of the conventional cell."]}, "run_times": {"relaxation_and_ground_state": ["The learned potential PET-MAD, first guess at the structure, which DFT may not use (9 atoms): 13 s on 4 vCPUs (AMD EPYC).", "r²SCAN+rVV10 single point, 3 runs (9 atoms): from 5 s (3×3×3 k-mesh) to 7 s (50 k-points, spin-polarised) on 4 vCPUs, summing to 18 s.", "r²SCAN+rVV10 relaxation, 4 runs (9 atoms): from 4 s (3×3×3 k-mesh, 3 steps) to 24 s (50 k-points, 8 steps) on 4 vCPUs (Intel Xeon), summing to 49 s.", "r²SCAN+rVV10 single point with band energies, 2 runs (9 atoms, 50 k-points): 4 s (bands at 13 k-points) and 14 s (bands at 68 k-points) on 4 vCPUs (Intel Xeon 6975P-C).", "r²SCAN+rVV10+SOC single point with band energies (9 atoms, 3×3×3 k-mesh, bands at 10 k-points): 15 s on 4 vCPUs (Intel Xeon Platinum 8488C).", "Together these used 7.5 vCPU-minutes."]}}